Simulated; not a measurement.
{"formula": "RbCeFeS3", "space_group": "Cmcm", "property": "magnetocrystalline anisotropy and orbital moments", "method": {"name": "r²SCAN with spin–orbit coupling, by second variation with a local stand-in for r²SCAN's exchange–correlation kernel in the spins' response", "program": "dft", "known_error": "Our tests hardly cover such a crystal, and so don't give its error."}, "notes": ["None of the figures below is given as a value, since its Ce has a 4f moment, which semilocal functionals spread into a band, so that in our tests on CeRh₃B₂ and CePd₂Al₃, of three such metals, PBE's easy direction was wrong.", "The finest k-mesh has 1,152 points, with 174 empty bands and a smearing of 0.1 eV.", "In the calculated order, spins are opposed in all of the Ce–Fe pairs at 3.39 Å and in none of the Ce–Ce pairs at 4.08 Å. The real crystal's pattern can be another.", "An element's sites are numbered as they come in the structure.", "The remaining notes are on the crystal's structure and ground state.", "r²SCAN leaves the 4f electron of trivalent Ce at the Fermi level, which can make an insulator a metal. A partly filled 4f shell has several states in r²SCAN, and a calculation can end in one that is up to 0.1 eV per atom above the lowest.", "r²SCAN+rVV10 can give a metal moments that are too large, or that the real one lacks, and can choose the wrong order.", "r²SCAN puts the magnetic metals Cr, Fe and Co too low in energy beside many of their compounds, so this crystal's energy above the hull may be too high."], "caution": "The crystal's structure or ground state is in some doubt; see the notes after the results.", "structure": {"cell": {"a": 4.077, "b": 14.506, "c": 10.672}, "sites": [["Rb", "4c", 0, 0.2588, 0.25], ["Ce", "4a", 0, 0, 0], ["Fe", "4c", 0, 0.5308, 0.25], ["S", "4c", 0, 0.942, 0.25], ["S", "8f", 0, 0.3782, 0.5726]], "relaxed_in": "r²SCAN+rVV10", "starting_structure": "a calculated one from the Alexandria database"}, "values": {"anisotropy_constant_MJ_per_m3": null}, "ground_state": {"method": "r²SCAN+rVV10", "program": "dft", "energy_above_hull_meV_per_atom": 44, "magnetic_order": "ferrimagnetic", "kind_of_order_is_decided_in_this_method": false}, "notes_on_the_results": {"notes": ["Spin–orbit coupling is added to the collinear state by second variation. In r²SCAN the spin moments within atomic spheres are Ce −0.78, Fe 3.22, S1 0.10, S2 0.08 μB. The net spin moment gives μ₀M = 0.22 T. The magnetic atoms are taken to be those of Ce and Fe.", "The easiest direction comes out as b. Spins along a cost 0.112 meV per magnetic atom more, and along c, the hardest, 0.704. The barrier between the first two is K = 0.227 MJ/m³, to within about 0.046 from the k-points and their smearing.", "Orbital moments within atomic spheres, in second variation, with the spins along b and then along a, and positive where parallel to the atom's spin: Ce −0.205 and −0.174; Fe 0.078 and 0.064 μB.", "The remaining notes are on the crystal's structure and ground state.", "The magnetic order is undecided, since the lowest states are too close to rank with confidence.", "The ground state's bands, in r²SCAN+rVV10, touch or overlap only slightly, and that functional can close a real gap."]}, "run_times": {"this_property": ["r²SCAN single point with force-theorem magnetic anisotropy, 2 runs (12 atoms, 144 k-points, spin-polarised): 2.2 min and 4.1 min (1,152-point k-mesh for the non-self-consistent bands) on 16 vCPUs (Intel Xeon).", "pymatgen, Ewald sums of magnetic dipoles: 1 s on 4 vCPUs (Intel Xeon).", "Together these used 1.7 vCPU-hours."]}}